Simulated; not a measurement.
{"material": "amorphous SiO₂/largely crystalline HfO₂ with an oxide layer of 75% Ra and 25% Y", "family": "dipole layers between amorphous silica and largely crystalline hafnia", "design": {"dopant": "Ra", "codopant": "Y", "share": 25}, "added_cations_1e14_per_cm2": {"Ra": 5.44, "Y": 1.81}, "method": "Learned potentials made this structure. NEP89 quenched the two films, and PET-MAD relaxed them, and then, with every mass set to 25 u, melted the middle of the stack at 5000 K, held it at 3200 K for 4.5 ps, cooled it to 1400 K in 9 ps and then to 100 K, and relaxed it. r²SCAN at 500 eV (PAW, Γ point, dipole correction) then relaxed it for up to 12 steps, towards 0.12 eV/Å. Atoms tagged 0 stayed where the potentials put them, and those tagged 2 moved as one body. The undoped stacks' and crystalline oxides' values were calculated beforehand in the DFT code, with the same PAW files. A threshold shift is the vacuum step of a blank, which is the same stack with a layer of HfO₂, less this stack's.", "check_against_measurements": "This method missed its check: for six elements, differences between mean shifts were 0.32 V off, where 0.25 was allowed and predicting no change gives 0.44. That supports a large change's direction, and not its size. The other quantities are unchecked. No measured shift was compared for Ra. Measured with Y alone, in other stacks: −0.14 V for 0.1 nm of its oxide, and −0.22 V for 0.7 nm (Zheng et al., IEEE Transactions on Electron Devices, 2022).", "limits": "There is no silicon channel, gate metal or fixed charge, and the layer was put at the interface by hand. The potentials have no explicit long-range electrostatics. PET-MAD's energies favour large dipoles more than r²SCAN's do, so it probably exaggerates differences between layers. The slab's free faces can set its gap. The melt's height is fixed by an assumed volume for each oxide, which the added thickness mostly repeats.", "note": "This is one small glass. Its step scatters from glass to glass by 0.6 to 1.2 V, depending on the layer, so only the mean of many is a prediction. A state's shares are as the DFT code divides it among the atoms, and another division would give other shares.", "zero_of_the_shifts": "The blank only adds HfO₂ to HfO₂, which should shift nothing, yet its vacuum step lies 0.26 ± 0.05 V from that of the stack with no layer, for an unknown cause. So the zero of these shifts is unsure by about that much, and those from the blank were mostly more negative than the measured ones.", "threshold_shift_of_all_cells_V": {"mean": -0.952, "standard_error": 0.089, "cells": 128, "mean_from_the_stack_with_no_layer": -0.687}, "r2SCAN": {"vacuum_step_hafnia_less_silica_eV": 1.093, "slab_gap_eV": 2.786, "highest_filled_state_shares": {"O": 0.95, "Si": 0.0, "Hf": 0.05, "Ra": 0.0, "Y": 0.0}, "lowest_empty_state_shares": {"O": 0.64, "Si": 0.12, "Hf": 0.03, "Ra": 0.12, "Y": 0.09}, "threshold_shift_V": -3.092, "largest_force_left_eV_per_angstrom": 0.107, "dopants": {"Ra": {"effective_coordination_number": 6.16, "oxygen_bond_angstrom": 2.772, "share_of_its_oxygens_on_Si": 0.11, "share_of_its_oxygens_on_Hf": 0.92}, "Y": {"effective_coordination_number": 4.95, "oxygen_bond_angstrom": 2.241, "share_of_its_oxygens_on_Si": 0.36, "share_of_its_oxygens_on_Hf": 0.73}}, "Si_O_Si_bridges": 46, "oxygens_on_one_Si": 4, "O_O_bonds": 0}, "HSE06_on_that_structure": {"vacuum_step_hafnia_less_silica_eV": 1.1, "slab_gap_eV": 3.701}, "structure_from_the_learned_potentials": {"cell_angstrom": [10.5, 10.5, 30.0], "elements": "O O O O Si O O Si O O O Si O O Si O O Si O O O O O O O O O O Si O Si O Si O O Si O Si O O O O Si O Si O O Si O O Si Si Si O O Si O O O O O Si Si O Si Si O Si Si Si O O O O O O O O O O O Hf Hf O Hf Hf O O O O O O O O O O O O O Hf O Hf O Hf O O O Hf O O O O Hf O O O O O Hf O Hf O Hf Hf Hf Hf Hf Hf Hf Hf O O O Hf Hf O O Hf O O O Hf O Hf O O O Ra O Y Ra O O O Ra Ra Ra O Y Ra O", "tags": "10111101010011110011001101001001100010001001010101010111000000010100100111211111222121211122212122222212121112221111221211211111212212222222111211111111111111111", "positions_angstrom": [[0.808, 1.943, 9.879], [8.316, 8.392, 5.557], [4.328, 4.902, 9.508], [2.346, 0.815, 12.316], [2.181, 2.506, 12.056], [9.774, 5.458, 12.988], [6.318, 6.711, 5.378], [4.336, 3.484, 10.179], [1.421, 1.264, 5.632], [6.644, 0.894, 10.268], [6.534, 1.057, 6.057], [5.37, 5.598, 6.07], [5.644, 8.067, 11.231], [4.367, 6.35, 15.408], [7.195, 8.495, 11.417], [0.512, 2.804, 12.129], [9.181, 1.003, 5.698], [1.27, 0.757, 8.929], [7.389, 9.91, 12.284], [9.085, 1.225, 11.211], [0.269, 9.429, 5.833], [5.67, 9.144, 5.865], [8.009, 7.308, 12.224], [3.599, 7.245, 9.679], [2.613, 5.385, 7.673], [7.555, 4.662, 11.802], [7.86, 4.992, 8.234], [8.038, 2.604, 7.415], [6.501, 3.641, 12.474], [3.978, 0.631, 5.833], [2.709, 4.539, 6.289], [9.232, 6.053, 10.318], [4.092, 7.458, 11.273], [3.137, 3.019, 6.586], [5.168, 0.045, 8.13], [8.206, 8.943, 8.457], [1.631, 10.072, 10.006], [0.126, 0.5, 6.216], [1.202, 4.577, 5.697], [2.591, 0.856, 8.002], [2.885, 2.967, 10.696], [9.595, 8.329, 7.879], [6.825, 8.054, 6.14], [5.926, 4.262, 13.831], [2.78, 1.459, 6.501], [4.873, 2.403, 9.113], [8.992, 4.563, 5.895], [8.69, 5.817, 11.853], [10.44, 6.802, 5.904], [7.127, 2.116, 12.641], [10.389, 5.257, 6.377], [2.805, 10.177, 11.124], [3.793, 6.082, 8.514], [3.104, 8.739, 11.813], [9.362, 3.584, 9.988], [7.534, 0.917, 11.608], [3.939, 5.173, 5.401], [8.042, 10.459, 7.892], [7.034, 8.044, 7.768], [0.086, 0.824, 7.828], [4.993, 6.322, 7.471], [9.786, 8.22, 6.263], [7.77, 4.099, 6.885], [8.001, 8.819, 10.049], [9.235, 4.966, 9.104], [5.226, 0.878, 9.483], [6.305, 4.276, 6.226], [5.329, 0.082, 6.507], [10.086, 2.414, 10.782], [7.97, 1.132, 6.78], [10.423, 5.112, 8.012], [4.171, 0.261, 10.539], [3.951, 0.528, 16.038], [2.671, 8.605, 16.025], [5.69, 7.129, 24.568], [1.881, 4.433, 20.314], [4.504, 3.512, 20.892], [10.436, 2.052, 18.652], [4.287, 7.176, 20.969], [4.128, 3.625, 15.7], [8.452, 1.878, 22.805], [1.732, 8.875, 24.194], [4.319, 0.126, 23.094], [8.481, 1.02, 17.556], [9.566, 3.628, 23.094], [3.626, 4.31, 19.121], [5.731, 5.372, 22.612], [2.68, 3.42, 13.25], [9.668, 3.044, 15.738], [2.818, 9.128, 19.435], [8.132, 7.124, 24.62], [2.88, 0.126, 24.618], [3.204, 5.376, 22.806], [1.75, 0.593, 17.426], [0.439, 7.128, 24.566], [9.527, 3.283, 20.697], [5.69, 3.625, 24.569], [0.482, 8.874, 22.609], [2.88, 3.625, 24.622], [1.732, 5.375, 24.194], [8.131, 0.125, 24.618], [6.984, 8.874, 24.195], [7.03, 0.24, 20.111], [1.733, 1.873, 24.194], [5.372, 4.866, 18.448], [0.481, 5.376, 22.608], [9.553, 0.154, 20.888], [4.983, 8.846, 20.236], [2.027, 3.544, 17.899], [3.203, 1.877, 22.805], [8.454, 8.875, 22.805], [8.452, 5.377, 22.804], [3.142, 2.314, 16.746], [7.057, 2.789, 19.512], [8.289, 7.312, 16.233], [5.07, 9.333, 18.227], [8.131, 3.627, 24.621], [5.73, 1.868, 22.612], [3.958, 4.991, 14.066], [0.48, 1.867, 22.61], [2.626, 6.586, 16.412], [9.342, 7.248, 20.988], [6.983, 1.874, 24.196], [8.431, 8.93, 20.47], [9.494, 7.1, 17.726], [3.22, 9.71, 17.585], [0.316, 3.934, 19.273], [10.295, 1.4, 16.647], [4.318, 3.627, 23.098], [5.494, 1.82, 20.307], [2.88, 7.125, 24.619], [5.731, 8.873, 22.611], [6.783, 8.002, 19.883], [9.569, 0.126, 23.093], [6.983, 5.375, 24.196], [3.203, 8.876, 22.804], [0.44, 3.628, 24.564], [4.318, 7.128, 23.095], [5.69, 0.127, 24.567], [0.439, 0.126, 24.566], [4.4, 0.191, 20.964], [8.622, 1.573, 19.629], [0.012, 10.355, 15.282], [9.569, 7.126, 23.092], [2.904, 6.097, 18.27], [1.947, 5.448, 14.844], [9.549, 5.313, 18.583], [1.721, 0.874, 20.431], [1.612, 2.09, 15.325], [2.107, 0.066, 14.785], [6.752, 3.976, 16.513], [5.257, 3.441, 11.484], [3.953, 6.251, 12.322], [4.237, 2.138, 18.615], [10.045, 7.816, 14.329], [6.913, 9.642, 16.628], [1.615, 7.097, 20.544], [0.602, 7.066, 16.689], [0.539, 3.881, 14.292], [7.047, 5.387, 20.382], [9.304, 8.814, 18.674]]}, "structure_after_r2SCAN": {"cell_angstrom": [10.5, 10.5, 30.0], "elements": "O O O O Si O O Si O O O Si O O Si O O Si O O O O O O O O O O Si O Si O Si O O Si O Si O O O O Si O Si O O Si O O Si Si Si O O Si O O O O O Si Si O Si Si O Si Si Si O O O O O O O O O O O Hf Hf O Hf Hf O O O O O O O O O O O O O Hf O Hf O Hf O O O Hf O O O O Hf O O O O O Hf O Hf O Hf Hf Hf Hf Hf Hf Hf Hf O O O Hf Hf O O Hf O O O Hf O Hf O O O Ra O Y Ra O O O Ra Ra Ra O Y Ra O", "tags": "10111101010011110011001101001001100010001001010101010111000000010100100111211111222121211122212122222212121112221111221211211111212212222222111211111111111111111", "positions_angstrom": [[0.798, 1.96, 9.846], [8.316, 8.392, 5.557], [4.379, 4.952, 9.494], [2.32, 0.985, 12.251], [2.196, 2.696, 11.996], [9.766, 5.827, 12.889], [6.318, 6.711, 5.378], [4.37, 3.52, 10.137], [1.421, 1.264, 5.632], [6.658, 0.955, 10.23], [6.534, 1.057, 6.057], [5.37, 5.598, 6.07], [5.566, 8.299, 10.999], [4.3, 6.844, 15.146], [7.103, 8.596, 11.33], [0.524, 2.97, 12.046], [9.181, 1.003, 5.698], [1.27, 0.757, 8.929], [7.36, 9.975, 12.233], [9.092, 1.276, 11.224], [0.269, 9.429, 5.833], [5.67, 9.144, 5.865], [7.792, 7.348, 12.102], [3.544, 7.317, 9.557], [2.613, 5.385, 7.673], [7.644, 4.649, 11.761], [7.86, 4.992, 8.234], [8.038, 2.604, 7.415], [6.506, 3.723, 12.459], [3.978, 0.631, 5.833], [2.709, 4.539, 6.289], [9.188, 6.108, 10.246], [4.057, 7.604, 11.137], [3.137, 3.019, 6.586], [5.168, 0.045, 8.13], [8.206, 8.943, 8.457], [1.618, 10.1, 10.014], [0.126, 0.5, 6.216], [1.202, 4.577, 5.697], [2.591, 0.856, 8.002], [2.891, 3.042, 10.587], [9.595, 8.329, 7.879], [6.825, 8.054, 6.14], [5.928, 4.465, 13.724], [2.78, 1.459, 6.501], [4.897, 2.459, 9.025], [8.992, 4.563, 5.895], [8.626, 5.936, 11.792], [10.44, 6.802, 5.904], [7.102, 2.171, 12.642], [10.389, 5.257, 6.377], [2.8, 10.312, 11.128], [3.793, 6.082, 8.514], [3.1, 8.854, 11.734], [9.355, 3.579, 9.929], [7.521, 1.002, 11.601], [3.939, 5.173, 5.401], [8.042, 10.459, 7.892], [7.034, 8.044, 7.768], [0.086, 0.824, 7.828], [4.993, 6.322, 7.471], [9.786, 8.22, 6.263], [7.77, 4.099, 6.885], [8.037, 8.887, 10.034], [9.235, 4.966, 9.104], [5.236, 0.945, 9.457], [6.305, 4.276, 6.226], [5.329, 0.082, 6.507], [10.1, 2.459, 10.774], [7.97, 1.132, 6.78], [10.423, 5.112, 8.012], [4.147, 0.402, 10.508], [3.811, 1.115, 15.936], [2.613, 9.177, 15.824], [5.583, 8.018, 24.332], [1.751, 5.175, 20.062], [4.435, 4.412, 20.661], [10.37, 2.84, 18.45], [4.249, 8.012, 20.748], [4.164, 4.091, 15.612], [8.346, 2.767, 22.569], [1.626, 9.764, 23.958], [4.212, 1.015, 22.859], [8.36, 1.809, 17.417], [9.459, 4.517, 22.858], [3.506, 5.099, 18.888], [5.624, 6.261, 22.376], [2.734, 3.654, 13.11], [9.556, 3.67, 15.565], [2.764, 9.912, 19.334], [8.025, 8.013, 24.384], [2.773, 1.014, 24.382], [3.097, 6.265, 22.57], [1.627, 1.154, 17.265], [0.332, 8.016, 24.33], [9.399, 4.176, 20.423], [5.583, 4.514, 24.333], [0.375, 9.763, 22.373], [2.773, 4.514, 24.386], [1.625, 6.264, 23.958], [8.024, 1.014, 24.382], [6.878, 9.763, 23.959], [6.944, 1.141, 19.95], [1.626, 2.762, 23.958], [5.157, 5.756, 18.173], [0.374, 6.265, 22.372], [9.466, 1.008, 20.636], [4.91, 9.705, 20.07], [1.923, 4.332, 17.594], [3.096, 2.766, 22.569], [8.348, 9.764, 22.569], [8.345, 6.265, 22.568], [3.047, 2.908, 16.656], [6.924, 3.651, 19.214], [8.161, 7.928, 15.987], [4.984, 10.082, 18.044], [8.024, 4.516, 24.386], [5.624, 2.756, 22.376], [3.954, 5.318, 14.008], [0.373, 2.756, 22.374], [2.516, 7.17, 16.09], [9.294, 8.11, 20.748], [6.876, 2.763, 23.96], [8.42, 9.757, 20.163], [9.522, 7.828, 17.322], [3.129, 10.259, 17.45], [0.215, 4.739, 18.983], [10.172, 2.046, 16.525], [4.211, 4.516, 22.862], [5.409, 2.692, 20.131], [2.773, 8.014, 24.383], [5.624, 9.762, 22.376], [6.732, 8.911, 19.672], [9.462, 1.015, 22.857], [6.876, 6.264, 23.96], [3.096, 9.764, 22.569], [0.333, 4.516, 24.328], [4.211, 8.016, 22.859], [5.584, 1.016, 24.332], [0.332, 1.015, 24.33], [4.308, 1.072, 20.749], [8.509, 2.446, 19.438], [-0.205, 10.946, 15.18], [9.462, 8.015, 22.857], [2.642, 6.914, 17.995], [1.999, 5.805, 14.612], [9.44, 6.086, 18.213], [1.645, 1.693, 20.251], [1.484, 2.652, 15.231], [1.932, 0.592, 14.798], [6.783, 4.75, 16.489], [5.33, 3.445, 11.394], [4.011, 6.375, 12.121], [4.072, 2.955, 18.488], [9.707, 8.502, 13.942], [6.922, 10.338, 16.545], [1.567, 7.859, 20.432], [0.472, 7.644, 16.039], [0.497, 4.354, 14.156], [6.95, 6.269, 20.13], [9.23, 9.522, 18.314]]}, "run_times": ["melt and quench of 2 cells with the learned potential PET-MAD, 64 runs (161 atoms): 4,298 to 8,013 s each on 4 vCPUs (AMD EPYC).", "r²SCAN relaxation, 128 runs (161 atoms): 317 to 2,439 s each on 16 vCPUs (AMD EPYC, Intel Xeon).", "HSE06 single point, 4 runs (161 atoms): 705 to 939 s each on 16 vCPUs (AMD EPYC, Intel Xeon)."]}